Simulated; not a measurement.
{"formula": "Sb2Te3", "space_group": "R-3m", "property": "a dopant's or impurity's charge states, levels and formation energy", "of": {"defect": "interstitial H"}, "series": ["Guests between the atoms in Sb2Te3 (R-3m)", "H between the atoms in different crystals"], "results": {"r²SCAN+rVV10": {"method": {"name": "r²SCAN+rVV10 supercell at one k-point, searched from several starting structures in PBEsol, corrected for its size, and set against HSE06's band edges, with the energies of the states that are stable or nearly so from a larger supercell of 95 atoms at four k-points", "program": "VASP 6.6.1 for the supercells and the alignment of the band edges, and our DFT code for the host's permittivities, gap in HSE06 and competing phases, with our own scripts for the search, the relaxations and the size correction", "known_error": "As it's run here, 10 levels of interstitial hydrogen were 0.07 eV from measured ones on average, or 25% of their mean depth, and mostly too deep. For impurities of all sorts it missed our pass mark in Ge, since it lacked over a fifth of the levels and it often mistook the change from one guest to another: 29 levels were 24% of the gap off on average, and mostly too high. The tests of the method as it's run here weren't blind: the calculation, and our rules for which values count, were refined after results on those cases had been seen, though nothing was fitted to them. With earlier builds and no larger supercell, a blind test passed our mark on hydrogen in eight semiconductors, whose depths were 0.07 eV from measured ones on average (17% of the mean depth). Formation energies were checked only for 8 interstitial 3d metals in Si, and were 0.43 eV (16%) from measured ones on average, and mostly too low.", "formation_energies": "They are VASP's, all lowered by 0.01 eV, which is our DFT code's difference from it on single points at a charge of −1, each with its own elements. That is because VASP's PAW files here are lighter."}, "values": {"host_band_gap_in_HSE06_eV": 0.43, "stable_charges": [1, -1], "transition_levels": [{"charges": "+1/-1", "above_valence_band_eV": 0.14, "below_conduction_band_eV": 0.3}], "formation_energy_with_fermi_level_at_valence_band_top_eV": {"+1": 1.49, "-1": 1.76}, "formation_energy_with_fermi_level_in_mid_gap_eV": 1.54, "growth_for_these_energies": {"favours_the_defect": "most", "chemical_potentials_from_elements_at_0_K_eV": {"H": -0.71}, "in_equilibrium_with": ["H₂ gas at 1000 K and 1 bar"]}}, "bader_charges": {"method": "Bader's partition of r²SCAN+rVV10's density in our DFT code, on VASP's structures and spins, in units of e. They are usually much smaller than formal charges.", "by_the_cell's_charge": {"+1": {"guest": -0.08, "nearest_neighbours": [{"element": "Te", "count": 2, "mean_charge": -0.21, "in_the_perfect_crystal": -0.35}]}, "−1": {"guest": -0.33, "nearest_neighbours": [{"element": "Sb", "count": 1, "mean_charge": 0.7, "in_the_perfect_crystal": 0.59}]}}}, "second_code": {"method": "Our DFT code repeated the stable states in r²SCAN+rVV10 as single points on VASP's structures and spins, with its own PAW files and its own energies of the elements. It then searched each for a lower electronic state, with the spin free and the atoms held. The structures, the band edges, any change in a larger supercell and any hydrogen-like estimate are taken from the first calculation, so those aren't checked.", "levels_above_valence_band": {"(+1/−1)": {"VASP_eV": 0.14, "dft_eV": 0.13, "difference_as_percent_of_the_gap": -0.7}}, "formation_energy_from_the_elements_in_mid_gap": {"VASP_eV": 0.85, "dft_eV": 0.83, "difference_as_percent": -1.4}, "search_by_charge": {"+1": "It found no state more than 0.05 eV lower.", "−1": "It found no state more than 0.05 eV lower."}}}, "HSE06": {"method": {"name": "HSE06 supercell at one k-point, with the atoms relaxed from where r²SCAN+rVV10 left them after a search in PBEsol, and corrected for its size, with r²SCAN+rVV10's changes of energy in a larger supercell of 95 atoms at four k-points", "program": "Our DFT code, after the semilocal runs in VASP 6.6.1, with our own scripts for the search, the relaxations and the size correction", "known_error": "As it's run here, 10 levels of interstitial hydrogen were 0.06 eV from measured ones on average, or 23% of their mean depth. For impurities of all sorts it missed our pass mark in Ge, since it lacked over a fifth of the levels and it often mistook the change from one guest to another: 30 levels were 24% of the gap off on average, and mostly too high. The tests of the method as it's run here weren't blind: the calculation, and our rules for which values count, were refined after results on those cases had been seen, though nothing was fitted to them. With an earlier build of VASP, no larger supercell and the atoms held, a blind test passed our mark on hydrogen in eight semiconductors, whose depths were 0.09 eV from measured ones on average (20% of the mean depth)."}, "values": {"host_band_gap_eV": 0.47, "stable_charges": [1, -1], "transition_levels": [{"charges": "+1/-1", "above_valence_band_eV": 0.13, "below_conduction_band_eV": 0.34}]}}, "DD-RSH-CAM": {"method": {"name": "DD-RSH-CAM supercell at one k-point, with the atoms relaxed from where r²SCAN+rVV10 left them after a search in PBEsol, and corrected for its size, with r²SCAN+rVV10's changes of energy in a larger supercell of 95 atoms at four k-points", "program": "Our DFT code, after the semilocal runs in VASP 6.6.1, with our own scripts for the search, the relaxations and the size correction", "known_error": "As it's run here, 10 levels of interstitial hydrogen were 0.18 eV from measured ones on average, or 67% of their mean depth, and mostly too deep. We count that as a miss. For impurities of all sorts it missed our pass mark in Ge, since it lacked over a fifth of the levels and it often mistook the change from one guest to another: 30 levels were 23% of the gap off on average, and mostly too high. The tests of the method as it's run here weren't blind: the calculation, and our rules for which values count, were refined after results on those cases had been seen, though nothing was fitted to them. With an earlier build of VASP, no larger supercell and the atoms held, a blind test passed our mark on hydrogen in eight semiconductors, whose depths were 0.13 eV from measured ones on average (29% of the mean depth)."}, "values": {"host_band_gap_eV": 0.28, "stable_charges": [1, -1], "further_charges_may_be_stable": true, "transition_levels": [{"charges": "+1/-1", "above_valence_band_eV": 0.05, "below_conduction_band_eV": 0.23}]}}}, "agreement": "The functionals r²SCAN+rVV10, HSE06 and DD-RSH-CAM agree that this defect can turn positive (a donor level) or negative (an acceptor level), and that it is stable at a charge of +1 and −1. A level counts here however deep it is, and needn't dope the crystal. Further charges may be stable in DD-RSH-CAM. The one level that can be compared is (+1/−1): r²SCAN+rVV10, HSE06 and DD-RSH-CAM put it 33%, 28% and 18% of the way up their gaps, and differ by 15% of the gap. These results aren't independent: the hybrids start from r²SCAN+rVV10's structures and spins, or from each other's, and try no other charge, and r²SCAN+rVV10 takes HSE06's band edges.", "formation_energy_from_the_elements_in_mid_gap": {"about": "The guest comes from its element at 0 K, and any atom that it replaces returns to its own, so no compound limits their chemical potentials. The Fermi level is in the middle of HSE06's gap, and each method has its own lowest charge there. The elements have r²SCAN's structures and magnetic orders in each method, but for weak moments and moves worth under 0.05 eV, and any change that r²SCAN found in a larger supercell is added in each. Unless it's noted otherwise, the r²SCAN and rev-vdW-DF2 values are VASP's, shifted by our DFT code's difference from it on single points in r²SCAN. The HSE06 value comes from the same code and supercells as its levels, with no dispersion forces. The rev-vdW-DF2 value comes from single points in VASP on r²SCAN's structures and spins, at each charge within 0.5 eV of the lowest in r²SCAN. HSE06's and rev-vdW-DF2's formation energies haven't been checked against measurements.", "r²SCAN+rVV10": {"program": "VASP, shifted towards our DFT code", "charge": -1, "energy_eV": 0.83}, "HSE06": {"program": "our DFT code", "charge": -1, "energy_eV": 0.83, "by_charge_with_fermi_level_at_valence_band_top_eV": {"+1": 0.8, "−1": 1.06}}, "rev-vdW-DF2": {"program": "VASP, shifted towards our DFT code", "charge": -1, "energy_eV": 0.91}, "agreement": {"on_the_sign": "they agree", "spread_eV": 0.08, "spread_as_percent_of_the_mean_size": 9}}, "explaining_quantities": {"about": "These are for the first supercell, and the charges that came out stable, except those whose energy is only an estimate. Each functional relaxes from the last one's structure, and stops once it's predicted to gain under 8 meV more (16 in r²SCAN, after its first step), so distances may be a few hundredths of an Å off its own minimum, or still the last one's. One k-point can split bonds that should be equal, by as much as 6% for a soft centre in a narrow gap, and so a splitting of that size doesn't show a real distortion. A guest's move off its site may be false too. Orbitals are Kohn–Sham ones at the supercell's one k-point, which misses the band edges, and count from that functional's own valence-band top with no correction for the cell's charge, so they aren't transition levels. The nearest atoms needn't all be bonded.", "host_band_edges_on_r²SCAN+rVV10's_structure_with_the_mean_potentials_aligned": {"r²SCAN+rVV10": {"valence_band_top_eV": 0.0, "conduction_band_bottom_eV": 0.26}, "HSE06": {"valence_band_top_eV": -0.16, "conduction_band_bottom_eV": 0.27}}, "host_static_permittivity_in_r²SCAN_principal_values": [32.1, 232.4, 232.4], "r²SCAN+rVV10": {"moments_and_shares": "within VASP's atomic spheres", "by_charge": {"+1": {"nearest_atoms_Å": {"Te": [1.91, 1.98, 3.59, 3.59]}, "largest_move_of_a_host_atom_Å": 0.23, "the_cell's_moment_μB": 0, "highest_filled_orbital": {"eV": -0.32, "percent_on_the_guest": 0}, "lowest_empty_orbital": {"eV": 0.34, "percent_on_the_guest": 1}}, "-1": {"nearest_atoms_Å": {"Sb": [1.75], "Te": [3.04, 3.04, 3.06]}, "largest_move_of_a_host_atom_Å": 1.09, "the_cell's_moment_μB": 0, "highest_filled_orbital": {"eV": -0.26, "percent_on_the_guest": 0}, "lowest_empty_orbital": {"eV": 0.44, "percent_on_the_guest": 0}}}}, "HSE06": {"moments_and_shares": "Hirshfeld's and Voronoi's, in our DFT code", "by_charge": {"+1": {"nearest_atoms_Å": {"Te": [1.9, 1.99, 3.6, 3.62]}, "largest_move_of_a_host_atom_Å": 0.25, "the_cell's_moment_μB": 0, "highest_filled_orbital": {"eV": -0.31, "percent_on_the_guest": 1}, "lowest_empty_orbital": {"eV": 0.63, "percent_on_the_guest": 1}}, "-1": {"nearest_atoms_Å": {"Sb": [1.72], "Te": [3.05, 3.05, 3.06]}, "largest_move_of_a_host_atom_Å": 1.1, "the_cell's_moment_μB": 0, "highest_filled_orbital": {"eV": -0.25, "percent_on_the_guest": 0}, "lowest_empty_orbital": {"eV": 0.72, "percent_on_the_guest": 0}}}}, "DD-RSH-CAM": {"moments_and_shares": "Hirshfeld's and Voronoi's, in our DFT code", "by_charge": {"+1": {"nearest_atoms_Å": {"Te": [1.9, 1.99, 3.59, 3.6]}, "largest_move_of_a_host_atom_Å": 0.24, "the_cell's_moment_μB": 0, "highest_filled_orbital": {"eV": -0.32, "percent_on_the_guest": 1}, "lowest_empty_orbital": {"eV": 0.45, "percent_on_the_guest": 1}}, "-1": {"nearest_atoms_Å": {"Sb": [1.73], "Te": [3.04, 3.04, 3.06]}, "largest_move_of_a_host_atom_Å": 1.09, "the_cell's_moment_μB": 0, "highest_filled_orbital": {"eV": -0.26, "percent_on_the_guest": 0}, "lowest_empty_orbital": {"eV": 0.53, "percent_on_the_guest": 0}}}}}, "structure": {"host": {"relaxed_in": "r²SCAN+rVV10", "relaxed_by": "our DFT code", "cell": {"a": 4.286, "c": 30.922}, "sites": [["Sb", "6c", 0, 0, 0.3973], ["Te", "3a", 0, 0, 0], ["Te", "6c", 0, 0, 0.2145]], "starting_structure": "a measured one from the Crystallography Open Database"}, "defect_in_r²SCAN+rVV10": {"supercell_vectors_Å": [[10.716, -3.712, 0.0], [-4.286, 2.475, -10.307], [0.0, 14.849, 0.0]], "the_16_nearest_atoms_from_the_guest_by_charge_Å": {"+1": [["Te", 0.04, 1.25, 1.45], ["Te", -0.02, -1.28, -1.51], ["Te", -2.11, -2.51, 1.45], ["Te", 2.11, 2.48, -1.51], ["Te", -2.16, 2.49, -1.5], ["Te", 2.17, -2.52, 1.44], ["Sb", -2.16, -0.02, 3.13], ["Sb", 2.16, -0.06, 3.15], ["Sb", 2.17, -0.01, -3.18], ["Sb", -2.15, 0.02, -3.21], ["Te", -4.26, 1.21, 1.44], ["Te", 4.27, -1.23, -1.49], ["Te", 4.32, 1.18, 1.41], ["Te", -4.3, -1.21, -1.47], ["Sb", 0.01, -3.73, 3.16], ["Sb", -0.01, 3.71, -3.23]], "-1": [["Sb", 0.03, -0.02, 1.75], ["Te", -2.4, 1.53, 1.05], ["Te", -2.12, -1.16, -1.84], ["Te", 0.12, -2.89, 0.99], ["Te", 2.49, 1.43, 1.06], ["Te", 2.19, -1.17, -1.88], ["Te", 0.03, 2.52, -1.85], ["Sb", -0.04, 0.07, -3.63], ["Te", -4.17, -2.44, 1.12], ["Te", 4.29, -2.44, 1.15], ["Te", 0.08, 4.97, 1.16], ["Sb", -2.08, -3.69, 2.89], ["Sb", -4.29, 0.08, 2.82], ["Sb", 2.21, -3.71, 2.88], ["Sb", 4.34, 0.07, 2.91], ["Sb", -2.11, 3.8, 2.91]]}}}, "notes": {"on all the methods": ["Charges from +1 to −1 were calculated, in a supercell of 50 atoms whose images lie 11.3 Å apart. There, at one mean-value k-point, away from Γ, VASP relaxed 66 defect structures with PBEsol, and then, with r²SCAN+rVV10, the best at each charge that the defect held. A relaxation stops, often at its first step in the second functional, once it is predicted to gain under 4 meV more in the first or 8 meV in the second (16 after its first step), and that gain is counted. One that runs out of steps may have up to 50 meV left. The size correction (after Kumagai and Oba) uses a static permittivity of 32 to over 200 by axis. Across a direct gap of only 0.29 eV that permittivity may be too large, and so the correction too small. It may also be unconverged. Of the structures in PBEsol, 36 began from random places, at charges of +1, 0 and −1, and twelve of these came to no usable end. Where PBEsol left other forms near the best there, the lowest few were relaxed in r²SCAN+rVV10 too. Last, six in PBEsol began from the best structure of a nearby charge. That stage, with its finds carried to nearby charges, lowered the first supercell's own state by 0.36 eV at −1. Since the first supercell's size can decide between close structures, one more of them, at a charge of +1, was relaxed in r²SCAN+rVV10 in a larger one too. No clearly lower state came of that.", "Only its likeliest places and some random ones were calculated, so a lower one may have been missed.", "Only the nearest neighbours are listed, so longer bonds may be left out.", "Every value leaves out spin–orbit coupling, which in r²SCAN+rVV10 narrows the host's gap by 0.16 eV (59%).", "The host was relaxed with its symmetry kept. On a coarser k-mesh that both codes took, VASP's gap with the supercell's PAW files differs from our DFT code's in HSE06 by −0.080 eV (−18.4%), and in DD-RSH-CAM by −0.078 eV (−27.9%). The conduction-band bottom is set by our DFT code's gap, so depths below it from VASP's cells would change by as much against VASP's own.", "DD-RSH-CAM's share of exact exchange comes from the electronic permittivity in r²SCAN, and wasn't made self-consistent. Fitted to the screening in the random-phase approximation on r²SCAN's bands, its inverse range is 1.18 Å⁻¹.", "Spin–orbit coupling closes the host's gap in r²SCAN, or nearly does, and may invert its bands, so that gap's change may understate how far the edges move.", "The search can still miss a lower structure. In 91 settled defects of a random sample, twelve further random starting structures at each charge that they held lowered the least energy at some Fermi level by over 0.1 eV in 11, in r²SCAN's first supercell. The median of those falls was 0.4 eV (17% of the gap), and the largest 1.9 eV. Counting unstable charges too, 27 of 424 states fell by over 0.1 eV. This record's values include no such further random structures.", "To scale any error here, 0.1 eV is 23% of this crystal's gap in HSE06. The tests and other runs of ours that the methods' notes cite mostly used earlier builds of the programs."], "on r²SCAN+rVV10": ["Aligned by the mean electrostatic potential, HSE06's valence-band top lies 0.16 eV below r²SCAN+rVV10's, and its conduction-band bottom 0.02 eV above r²SCAN+rVV10's, whose gap is 0.26 eV with the supercell's settings. Unless it is said below, a deep level stays put while those edges move, so its depth changes by that edge's shift.", "With r²SCAN+rVV10, VASP also relaxed the states that are stable or nearly so in a larger supercell, of 95 atoms whose images lie 14.9 Å apart, and corrected them likewise. That changed their energies by +0.06 eV at +1, +0.10 eV at 0 and +0.07 eV at −1. In that cell they and the perfect crystal were last relaxed with four k-points in place of one, which by itself changed their energies by up to 0.12 eV. The results include those changes, while the structures are the first cell's. Any other charge takes the change of the nearest one that was repeated. Counting from the valence-band top, the first cell alone gave (+1/−1) at 0.13 eV.", "The level (+1/−1) takes more than one electron at once (negative U), and there the charge 0 lies 0.13 eV higher by a hydrogen-like estimate.", "At a charge of +1, it has 2 Te at 1.91 to 1.98 Å. At a charge of −1, it has 1 Sb at 1.75 Å, and one Sb atom has moved 1.1 Å towards it.", "H₂ is taken as no richer than at 1000 K and 1 bar, and all else is at 0 K.", "The chemical potentials rest on energies at 0 K in r²SCAN+rVV10, by our DFT code, of the elements, the host and any competing phases, each relaxed within its symmetry and searched for lower magnetic states in small cells. Those phases were picked from lists of known and predicted crystals by earlier calculations and learned potentials' estimates, so one may have been missed. Unmeasured cells that seem to be only the host with a little of the guest weren't counted."], "on HSE06": ["Our DFT code then relaxed the perfect cell and four of the defect's structures in HSE06, on the same lattice but without dispersion forces. The perfect cell's atoms moved by up to 0.04 Å, which gained 0.04 eV, and the defect's structures were given the same moves beforehand. The valence-band top and the gap of 0.47 eV are HSE06's by our DFT code for the crystal's own cell, whose atoms were relaxed likewise, but on a k-mesh and with its symmetry kept. That widened the gap by 0.04 eV.", "At each structure's end our DFT code searched for a lower electronic state, with the net spin free. The atoms were held in that search, so it can miss a state that is lower only once they have moved. For the states that count it found none more than 0.03 eV lower.", "With r²SCAN+rVV10, VASP also relaxed the states that are stable or nearly so in a larger supercell, of 95 atoms whose images lie 14.9 Å apart, and corrected them likewise. That changed their energies by +0.06 eV at +1, +0.10 eV at 0 and +0.07 eV at −1. In that cell they and the perfect crystal were last relaxed with four k-points in place of one, which by itself changed their energies by up to 0.12 eV. HSE06 wasn't run in that cell, and its energies at those charges are given the same changes. Any other charge takes the change of the nearest one that was repeated.", "As the Fermi level rises through the gap, the defect's charge goes from +1 to −1. (+1/−1) lies 0.13 eV above the valence-band top and 0.34 eV below the conduction-band bottom. It takes more than one electron at once (negative U), and there the charge 0 lies 0.13 eV higher by a hydrogen-like estimate.", "Counting from the valence-band top, the study from r²SCAN+rVV10's energies, in HSE06's gap of 0.43 eV on r²SCAN's structure, has (+1/−1) at 0.14 eV.", "At a charge of +1, it has 2 Te at 1.90 to 1.99 Å. At a charge of −1, it has 1 Sb at 1.72 Å, and one Sb atom has moved 1.1 Å towards it.", "The defect's own relaxation in HSE06 gained 0.02 eV at +1, 0.01 eV at 0 and 0.02 eV at −1.", "From H₂ gas at 1000 K and 1 bar, whatever else that would form, H⁺ costs 1.51 eV with the Fermi level at the valence-band top."], "on DD-RSH-CAM": ["Our DFT code then relaxed the perfect cell and four of the defect's structures in DD-RSH-CAM, on the same lattice but without dispersion forces. The perfect cell's atoms moved by up to 0.01 Å, which gained 0.00 eV, and the defect's structures were given the same moves beforehand. The valence-band top and the gap of 0.28 eV are DD-RSH-CAM's by our DFT code for the crystal's own cell, whose atoms were relaxed likewise, but on a k-mesh and with its symmetry kept. That hardly changed the gap. DD-RSH-CAM's share of exact exchange falls from 100% at short range to 3% at long range, which is the inverse of the crystal's electronic permittivity, and is half way between at 0.4 Å.", "At each structure's end our DFT code searched for a lower electronic state, with the net spin free. The atoms were held in that search, so it can miss a state that is lower only once they have moved. For the states that count it found none more than 0.03 eV lower.", "With r²SCAN+rVV10, VASP also relaxed the states that are stable or nearly so in a larger supercell, of 95 atoms whose images lie 14.9 Å apart, and corrected them likewise. That changed their energies by +0.06 eV at +1, +0.10 eV at 0 and +0.07 eV at −1. In that cell they and the perfect crystal were last relaxed with four k-points in place of one, which by itself changed their energies by up to 0.12 eV. DD-RSH-CAM wasn't run in that cell, and its energies at those charges are given the same changes. Any other charge takes the change of the nearest one that was repeated.", "As the Fermi level rises through the gap, the defect's charge goes from +1 to −1. (+1/−1) lies 0.05 eV above the valence-band top and 0.23 eV below the conduction-band bottom. It takes more than one electron at once, but there the charge 0 lies 0.05 eV higher by a hydrogen-like estimate, so near that a negative U isn't shown.", "Counting from the valence-band top, the study from r²SCAN+rVV10's energies, in HSE06's gap of 0.4 eV, has (+1/−1) at 0.14 eV. That puts (+1/−1) 0.30 eV below HSE06's conduction-band bottom.", "At a charge of +1, it has 2 Te at 1.90 to 1.99 Å. At a charge of −1, it has 1 Sb at 1.73 Å, and one Sb atom has moved 1.1 Å towards it.", "The defect's own relaxation in DD-RSH-CAM gained 0.01 eV at +1, 0.01 eV at 0 and 0.01 eV at −1.", "From H₂ gas at 1000 K and 1 bar, whatever else that would form, H⁺ costs 1.64 eV with the Fermi level at the valence-band top.", "The level (+1/−1) lies so near the valence-band top that the charge +1 may not be stable."]}, "run_times": ["HSE06 single point, with a search for lower states, in our DFT code (50 atoms): 1,384 s on 8 vCPUs (Intel Xeon).", "HSE06 relaxation, with a search for lower states, in our DFT code, 5 runs (50 to 51 atoms): 777 to 2,402 s each on 8 vCPUs (Intel Xeon).", "HSE06 band edges of the host in our DFT code, 2 runs (5 atoms): 34 to 36 s each on 16 vCPUs (Intel Xeon).", "HSE06 relaxation of the host's own cell in our DFT code (5 atoms): 22 s on 8 vCPUs (Intel Xeon).", "DD-RSH-CAM single point, with a search for lower states, in our DFT code (50 atoms): 1,179 s on 8 vCPUs (Intel Xeon).", "DD-RSH-CAM relaxation, with a search for lower states, in our DFT code, 5 runs (50 to 51 atoms): 756 to 2,492 s each on 8 vCPUs (AMD EPYC, Intel Xeon).", "DD-RSH-CAM band edges of the host in our DFT code, 2 runs (5 atoms): 21 to 30 s each on 16 vCPUs (AMD EPYC, Intel Xeon).", "DD-RSH-CAM relaxation of the host's own cell in our DFT code (5 atoms): 43 s on 8 vCPUs (Intel Xeon).", "HSE06 single point of a reference in our DFT code (2 atoms): 5 s on 8 vCPUs (AMD EPYC).", "DD-RSH-CAM single point of a reference in our DFT code (2 atoms): 7 s on 8 vCPUs (AMD EPYC).", "r²SCAN+rVV10 single point, with a search for lower states, in our DFT code, 3 runs (50 to 51 atoms): 73 to 121 s each on 8 vCPUs (AMD EPYC, Intel Xeon).", "r²SCAN+rVV10 single point of a reference in our DFT code (2 atoms): 4 s on 8 vCPUs (AMD EPYC)."]}